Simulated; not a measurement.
{"material": "amorphous Sm₀.₉Ga₀.₁O₁.₅ on GaN", "family": "amorphous insulators on GaN and silicon carbide", "design": {"channel": "GaN", "host": "Sm", "guest": "Ga", "share": 0.1, "nitrogen": 0}, "what": "one cell of amorphous Sm₀.₉Ga₀.₁O₁.₅", "formula": "Ga4Sm36O60", "method": "Quenched from the melt with the learned potential PET-MAD, which also gave the vibrations, and relaxed with its cell in r²SCAN (our DFT code). The gap with vibrations is from one snapshot, so its difference from the gap at rest is noisy. A gap is at Γ. It passes over one filled level for every 20 anions, and up to as many empty ones that are spread over fewer than ten atoms. The optical permittivity is from r²SCAN in VASP.", "check_against_measurements": {"summary": "Barriers for holes were compared with 18 photoemission values from three groups, mostly of simple oxides on GaN. A change of insulator within one group's values was 0.63 eV off, against 1.03 eV for predicting no change, but among the metal oxides alone it was hardly better than predicting no change. Barriers for electrons failed the same check (1.6 eV off, no better than no change), and oxynitrides, the interface's own dipole and the other properties are unchecked.", "properties": {"barrier for holes": {"bar": "missed, with an error in a change of 0.63 eV, where 0.5 was allowed and predicting no change gives 1.03", "least_change_taken_as_resolved": "0.65 eV"}}, "failed": {"barrier for electrons": "an error in a change of 1.63 eV, against a bar of 0.50 and 1.60 for predicting no change"}}, "known_limit": "Against 12 measured cases on GaN and SiC, ten of this method's conduction edges were within about 0.8 eV, as often high as low. MgO's was about 3 eV too low, and that of an oxide of Al and Ti 1.5 eV too high. So a change in the barrier for electrons between insulators was no better than predicting none. Where our DFT code holds a lanthanide's 4f shell in the core, it uses pslibrary's PAW files with an added f projector. That projector was set by agreement with VASP, so a repeat in VASP isn't wholly independent.", "caveats": ["The learned potential treated Sm as Y. DFT has Sm with its 4f shell in the core, so the edges leave out any 4f levels.", "By our own rule, a cell is partly crystallised if its cations' strongest Bragg peak is over half a perfect crystal's. Glassy ones have 0.15 to 0.4 of it, and some lie between.", "The hybrid's gaps of these glasses can miss those of real films by about 2 eV either way. Silica's is 9.9 eV against a measured 8.9 (Afanas'ev and Stesmans, 2000), and MgO's barriers on GaN are 2.3 eV for holes and 0.1 for electrons, against a measured 1.2 and 2.8 (Supardan and colleagues, 2019)."], "quench_ps": 14.1, "partly_crystallised": false, "density_g_cm3": 6.917, "optical_permittivity_zz": 3.975, "gap_ev": {"r2scan": 3.674, "hse06": 4.656, "dielectric_dependent_pbe0": 5.402, "dielectric_dependent_pbe0_with_vibrations": 5.29}, "cations": {"Ga": {"anions_around": 4.25, "median_bond_angstrom": 1.878}, "Sm": {"anions_around": 6.194, "median_bond_angstrom": 2.356}}, "largest_force_left_ev_angstrom": 0.019, "structure_from_learned_potential": {"lattice_angstrom": [[11.438, 0.0, 0.0], [0.0, 11.438, 0.0], [0.0, 0.0, 11.438]], "sites_fractional": [["Sm", 0.1286, 0.1655, 0.591], ["Sm", 0.2529, 0.16, 0.3064], ["O", 0.5723, 0.1456, 0.1659], ["Ga", 0.891, 0.0067, 0.9427], ["Sm", 0.3774, 0.8018, 0.1751], ["O", 0.9627, 0.4961, 0.7458], ["Sm", 0.6173, 0.1964, 0.5407], ["Sm", 0.8472, 0.2748, 0.768], ["O", 0.2139, 0.8355, 0.0022], ["O", 0.2235, 0.6912, 0.2175], ["Sm", 0.5862, 0.8071, 0.9657], ["O", 0.213, 0.5347, 0.9423], ["Sm", 0.6159, 0.9904, 0.2817], ["Sm", 0.2984, 0.8733, 0.8125], ["O", 0.4433, 0.687, 0.0004], ["O", 0.1587, 0.4169, 0.1965], ["O", 0.9126, 0.7829, 0.5085], ["Sm", 0.0573, 0.6942, 0.3611], ["O", 0.0917, 0.2001, 0.4031], ["O", 0.1285, 0.3625, 0.5649], ["Sm", 0.4393, 0.9642, 0.5151], ["Sm", 0.4486, 0.0652, 0.0392], ["Sm", 0.1534, 0.149, 0.8634], ["O", 0.9314, 0.6796, 0.9533], ["O", 0.8042, 0.8816, 0.0088], ["O", 0.1835, 0.5609, 0.4299], ["O", 0.5068, 0.0829, 0.6575], ["O", 0.2829, 0.5191, 0.691], ["Sm", 0.2755, 0.3739, 0.0365], ["O", 0.8033, 0.6862, 0.7412], ["Sm", 0.6232, 0.7565, 0.6634], ["O", 0.4156, 0.8158, 0.6421], ["Ga", 0.1322, 0.9511, 0.4336], ["O", 0.7504, 0.4342, 0.6882], ["Ga", 0.7987, 0.8845, 0.4461], ["Sm", 0.5863, 0.4834, 0.5961], ["Sm", 0.045, 0.867, 0.6626], ["Sm", 0.9959, 0.2883, 0.0945], ["O", 0.1102, 0.3199, 0.9441], ["Sm", 0.8673, 0.5798, 0.5948], ["O", 0.3365, 0.3205, 0.3711], ["O", 0.6443, 0.3571, 0.4247], ["Sm", 0.7116, 0.2268, 0.0459], ["Sm", 0.7781, 0.4442, 0.3167], ["Sm", 0.4348, 0.2526, 0.8018], ["Sm", 0.5639, 0.5378, 0.1071], ["O", 0.9313, 0.9117, 0.8085], ["O", 0.5176, 0.1147, 0.3981], ["O", 0.2627, 0.2558, 0.7197], ["O", 0.1839, 0.0015, 0.736], ["O", 0.1862, 0.7469, 0.7278], ["O", 0.2645, 0.0429, 0.4619], ["O", 0.544, 0.9029, 0.1202], ["O", 0.9324, 0.532, 0.4166], ["O", 0.0238, 0.0103, 0.5376], ["O", 0.4688, 0.6414, 0.2391], ["O", 0.9208, 0.3241, 0.2774], ["Sm", 0.8208, 0.5373, 0.8749], ["Sm", 0.1274, 0.4187, 0.7649], ["O", 0.744, 0.1565, 0.6662], ["O", 0.5681, 0.1705, 0.9165], ["Sm", 0.2873, 0.6761, 0.5742], ["O", 0.4703, 0.8611, 0.3478], ["O", 0.3126, 0.0081, 0.1785], ["O", 0.8597, 0.145, 0.1342], ["O", 0.0371, 0.0534, 0.9788], ["Sm", 0.3178, 0.5286, 0.2923], ["Sm", 0.5228, 0.292, 0.2824], ["O", 0.6895, 0.6247, 0.518], ["O", 0.6447, 0.8739, 0.5117], ["O", 0.0228, 0.2247, 0.7387], ["O", 0.6949, 0.6407, 0.9963], ["O", 0.9862, 0.6882, 0.1879], ["O", 0.4249, 0.5502, 0.4795], ["O", 0.4196, 0.4124, 0.1666], ["O", 0.0536, 0.9418, 0.2936], ["O", 0.684, 0.8615, 0.8094], ["O", 0.796, 0.1229, 0.8933], ["Sm", 0.3201, 0.388, 0.554], ["Sm", 0.6432, 0.0465, 0.7887], ["O", 0.4324, 0.4106, 0.9126], ["O", 0.5356, 0.6058, 0.7342], ["O", 0.784, 0.041, 0.3938], ["O", 0.7419, 0.8289, 0.2963], ["Sm", 0.5976, 0.7085, 0.3668], ["O", 0.4903, 0.3234, 0.6283], ["Sm", 0.1175, 0.6685, 0.0426], ["Sm", 0.1337, 0.9728, 0.1201], ["Sm", 0.8156, 0.7294, 0.137], ["Ga", 0.8406, 0.7913, 0.862], ["O", 0.8356, 0.3596, 0.9565], ["O", 0.6627, 0.3753, 0.1696], ["O", 0.7042, 0.6012, 0.2383], ["O", 0.1661, 0.804, 0.4862], ["Sm", 0.3833, 0.5758, 0.8491], ["O", 0.3184, 0.1851, 0.9609], ["O", 0.1124, 0.1589, 0.1759], ["Sm", 0.072, 0.3966, 0.3817], ["Sm", 0.9387, 0.1194, 0.3098], ["O", 0.4641, 0.9423, 0.8902]]}, "structure_after_r2scan": {"lattice_angstrom": [[11.48, 0.415, -0.106], [0.415, 11.812, -0.306], [-0.106, -0.306, 11.8]], "sites_fractional": [["Sm", 0.1327, 0.1668, 0.5815], ["Sm", 0.2774, 0.1494, 0.3091], ["O", 0.5727, 0.1472, 0.1595], ["Ga", 0.9152, 0.0057, 0.9383], ["Sm", 0.3592, 0.7965, 0.1718], ["O", 0.9555, 0.4744, 0.7687], ["Sm", 0.6322, 0.1859, 0.5322], ["Sm", 0.8594, 0.2852, 0.7788], ["O", 0.1858, 0.8177, 0.0407], ["O", 0.211, 0.69, 0.2352], ["Sm", 0.5476, 0.7811, 0.9384], ["O", 0.2126, 0.5212, 0.9412], ["Sm", 0.5961, 0.9904, 0.2703], ["Sm", 0.2155, 0.8698, 0.8576], ["O", 0.4231, 0.6696, 0.019], ["O", 0.1372, 0.4485, 0.1789], ["O", 0.9089, 0.8106, 0.4918], ["Sm", 0.0385, 0.6925, 0.3706], ["O", 0.1014, 0.2004, 0.3902], ["O", 0.1225, 0.3671, 0.5663], ["Sm", 0.4436, 0.9632, 0.5216], ["Sm", 0.4543, 0.0526, 0.0238], ["Sm", 0.1692, 0.151, 0.8529], ["O", 0.9154, 0.678, 0.9576], ["O", 0.8429, 0.8958, 0.0099], ["O", 0.1797, 0.5652, 0.4429], ["O", 0.5325, 0.0818, 0.6621], ["O", 0.2888, 0.5203, 0.692], ["Sm", 0.2796, 0.3634, 0.041], ["O", 0.8207, 0.6876, 0.7386], ["Sm", 0.6379, 0.7563, 0.658], ["O", 0.4527, 0.7805, 0.5674], ["Ga", 0.1316, 0.953, 0.426], ["O", 0.7483, 0.4401, 0.6971], ["Ga", 0.788, 0.905, 0.4408], ["Sm", 0.5789, 0.4871, 0.603], ["Sm", 0.0281, 0.8845, 0.6392], ["Sm", 0.0028, 0.3089, 0.1003], ["O", 0.1074, 0.3185, 0.9409], ["Sm", 0.877, 0.5517, 0.6108], ["O", 0.3139, 0.3307, 0.3616], ["O", 0.6494, 0.3532, 0.4325], ["Sm", 0.7231, 0.2184, 0.0489], ["Sm", 0.7735, 0.4562, 0.3325], ["Sm", 0.4564, 0.2372, 0.7941], ["Sm", 0.5623, 0.5368, 0.1173], ["O", 0.9067, 0.9152, 0.7938], ["O", 0.4923, 0.1254, 0.3924], ["O", 0.2756, 0.2495, 0.7117], ["O", 0.1683, 0.0031, 0.7168], ["O", 0.1671, 0.7532, 0.7182], ["O", 0.2626, 0.0337, 0.4595], ["O", 0.555, 0.8864, 0.1012], ["O", 0.9355, 0.533, 0.4253], ["O", 0.0131, 0.0291, 0.514], ["O", 0.4611, 0.6446, 0.2547], ["O", 0.9204, 0.3261, 0.2851], ["Sm", 0.7994, 0.5414, 0.8809], ["Sm", 0.1355, 0.4163, 0.7728], ["O", 0.7675, 0.1636, 0.663], ["O", 0.5914, 0.1363, 0.9118], ["Sm", 0.2867, 0.6776, 0.5737], ["O", 0.4699, 0.8766, 0.3407], ["O", 0.3216, 0.0015, 0.1662], ["O", 0.9035, 0.1377, 0.1275], ["O", 0.0746, 0.0152, 0.94], ["Sm", 0.3157, 0.5343, 0.3016], ["Sm", 0.5251, 0.2967, 0.2843], ["O", 0.6943, 0.611, 0.5202], ["O", 0.6561, 0.8956, 0.5297], ["O", 0.0361, 0.2333, 0.7345], ["O", 0.6787, 0.6421, 0.0067], ["O", 0.96, 0.6775, 0.1987], ["O", 0.4209, 0.5317, 0.4812], ["O", 0.4189, 0.4162, 0.1716], ["O", 0.0578, 0.9662, 0.2883], ["O", 0.6797, 0.8526, 0.8248], ["O", 0.8302, 0.1319, 0.894], ["Sm", 0.3209, 0.3831, 0.554], ["Sm", 0.6976, 0.0372, 0.7747], ["O", 0.4505, 0.3991, 0.9161], ["O", 0.5405, 0.6304, 0.7605], ["O", 0.7626, 0.0577, 0.3938], ["O", 0.7298, 0.8385, 0.3037], ["Sm", 0.5895, 0.7186, 0.3774], ["O", 0.5017, 0.3216, 0.6287], ["Sm", 0.1042, 0.6459, 0.0718], ["Sm", 0.1277, 0.9991, 0.1211], ["Sm", 0.7943, 0.7455, 0.1332], ["Ga", 0.8445, 0.7946, 0.866], ["O", 0.8217, 0.3665, 0.9672], ["O", 0.6667, 0.3702, 0.1818], ["O", 0.6985, 0.6084, 0.2433], ["O", 0.1588, 0.8123, 0.4821], ["Sm", 0.3825, 0.5601, 0.8585], ["O", 0.3375, 0.1888, 0.9456], ["O", 0.1612, 0.1917, 0.1474], ["Sm", 0.0838, 0.3961, 0.3774], ["Sm", 0.9301, 0.1301, 0.3239], ["O", 0.3964, 0.9124, 0.8978]]}, "run_times": ["r²SCAN and HSE06 on the channel's crystal in our DFT code (4 atoms): 11 s on 16 vCPUs (Intel Xeon).", "melt, quench and vibrations of the glass with PET-MAD, 6 runs (100 atoms): 1,388 to 3,920 s each on 4 vCPUs (AMD EPYC).", "r²SCAN relaxation of the glass in our DFT code, 6 runs (100 atoms): 283 to 720 s each on 16 vCPUs (Intel Xeon).", "levels of the glass in our DFT code, once with HSE06 and twice with dielectric-dependent PBE0, 6 runs (100 atoms): 407 to 651 s each on 16 vCPUs (Intel Xeon).", "melt and quench of the insulator on the channel with PET-MAD, 10 runs (277 atoms): 1,050 to 1,613 s each on 16 vCPUs (AMD EPYC).", "r²SCAN relaxation of the stack in our DFT code, 10 runs (367 atoms): 584 to 917 s each on 16 vCPUs (Intel Xeon)."]}